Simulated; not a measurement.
{"material": "amorphous Ti₄₇Zr₂₇Al₂₆", "nominal_atomic_percent": {"Al": 26.0, "Ti": 47.0, "Zr": 27.0}, "how_its_cells_were_made": "The learned potential PET-MAD-S 1.6 cooled 6 melts of about 100 atoms (starting temperature 2000 to 2400 K) at 22 to 210 K/ps, with its pressure corrected to DFT's, to 45% of their starting temperature, and then to 300 K in a few ps. VASP, in r²SCAN at one k-point, without spin, then relaxed each glass's atoms and volume at 0 K. So fast a quench leaves more disorder than a real glass has, and the composition may really crystallise or unmix.", "cell": "Number 3 of 6. One cell's values scatter about the glass's.", "atoms_in_the_cell": {"Al": 26, "Ti": 47, "Zr": 27}, "structure": {"method": "A learned potential's quench, relaxed in r²SCAN by VASP.", "cubic_cell_side_angstrom": 12.285, "positions_angstrom": {"Al": [[0.61, 10.92, 2.01], [6.31, 10.97, 4.53], [9.72, 6.46, 5.78], [8.29, 5.83, 8.02], [5.0, 2.8, 10.34], [5.36, 2.88, 4.85], [2.44, 5.67, 2.67], [10.63, 7.42, 3.4], [1.35, 6.71, 0.27], [11.53, 1.31, 8.25], [9.04, 1.53, 8.42], [9.28, 4.15, 9.82], [3.74, 8.04, 2.84], [8.9, 11.28, 7.15], [9.08, 9.19, 2.15], [9.05, 7.06, 10.3], [0.39, 0.96, 0.71], [4.13, 3.27, 2.44], [5.44, 10.26, 10.19], [8.17, 11.69, 11.4], [11.78, 3.56, 9.57], [1.08, 1.12, 5.07], [4.21, 7.79, 7.68], [1.28, 10.64, 9.4], [3.06, 10.33, 7.43], [6.85, 5.92, 1.32]], "Ti": [[11.45, 0.66, 3.26], [7.16, 3.62, 2.79], [10.81, 2.92, 1.69], [2.39, 5.41, 7.39], [8.82, 4.13, 0.34], [6.85, 5.26, 10.85], [9.75, 9.39, 11.59], [1.88, 0.72, 7.6], [4.78, 9.67, 0.59], [8.84, 11.75, 3.84], [7.96, 9.76, 9.25], [11.65, 8.53, 1.01], [2.22, 9.18, 0.96], [11.4, 3.16, 4.5], [4.19, 5.57, 9.6], [6.35, 7.5, 9.37], [10.43, 11.33, 9.56], [2.82, 7.03, 5.27], [0.7, 0.79, 10.31], [12.0, 8.24, 10.4], [10.14, 3.64, 7.06], [3.05, 2.07, 0.14], [7.92, 6.64, 3.67], [6.37, 8.52, 2.82], [4.11, 10.71, 2.89], [8.17, 1.38, 1.2], [11.18, 5.61, 11.45], [5.93, 3.44, 0.48], [12.12, 10.76, 11.68], [9.61, 4.84, 3.3], [7.02, 3.32, 8.42], [7.13, 10.99, 1.72], [1.42, 5.85, 10.02], [10.43, 1.0, 5.87], [10.09, 11.63, 1.18], [5.96, 10.3, 7.38], [0.55, 3.29, 6.99], [4.48, 9.19, 5.26], [0.57, 3.6, 12.1], [7.6, 2.25, 10.9], [3.12, 4.52, 12.14], [1.02, 8.07, 3.13], [5.97, 0.95, 2.96], [9.43, 6.78, 0.87], [11.88, 5.48, 1.9], [12.02, 8.18, 5.66], [9.05, 2.08, 3.8]], "Zr": [[7.84, 4.23, 5.52], [11.17, 10.19, 4.05], [11.4, 5.97, 8.17], [1.77, 10.47, 4.67], [6.7, 0.3, 8.94], [4.42, 6.85, 0.23], [2.81, 0.59, 2.53], [2.62, 11.5, 11.93], [8.56, 9.23, 5.07], [3.76, 0.18, 9.36], [1.23, 3.02, 2.54], [0.32, 5.6, 4.97], [2.71, 3.66, 5.06], [5.15, 5.69, 3.8], [10.07, 8.6, 7.91], [6.83, 7.66, 6.33], [1.28, 8.07, 7.9], [7.23, 1.08, 6.03], [5.51, 0.41, 12.24], [7.1, 8.57, 12.12], [4.32, 2.5, 7.46], [12.04, 10.96, 6.95], [10.39, 1.62, 11.27], [4.07, 0.12, 5.55], [3.02, 8.5, 10.36], [2.27, 3.14, 9.55], [5.36, 5.2, 6.97]]}}, "density": {"method": "The volume that VASP's r²SCAN gave after the learned potential's quench.", "known_error": "Against 31 measured amorphous metals it was 3% high on average, and its root-mean-square error in a change was 9%.", "g_per_cm3": 4.85}, "resistivity": {"method": "Calculated by the Kubo–Greenwood formula, in r²SCAN without spin, by our plane-wave PAW DFT code, at 500 eV on a shifted 3×3×3 mesh. The formula's delta function is broadened to a half-width of 0.1 eV at 1/e of its height. The conductivity is averaged over the axes. The structure is VASP's relaxed one, with no thermal motion, so the temperature enters only by the Fermi function. Spin–orbit coupling, localisation beyond the cell, and a real sample's impurities, voids and surfaces are left out.", "known_error": "It narrowly missed our bar on 93 measured amorphous metals with under 40% of Mn, Fe and Co. It was about 10% low on average, and the root-mean-square error of the logarithm was 26% (32% among films), against 53% for one constant. By a split made afterwards, the 71 that are based on transition metals give 21% against 28%, with 83% of clearly different pairs in the right order, where our bar is 85%. All ten that measure over 300 µΩ cm came out at 0.4 to 0.7 of that. Only one of the 93 held nitrogen, and none was a boride or phosphide of an early transition metal.", "at_300_k_microohm_cm": 203.0, "at_other_broadenings_microohm_cm": {"0.05 eV": 204.0, "0.2 eV": 190.0, "0.4 eV": 174.0}, "notes_on_the_results": {"cautions": ["The ten checked alloys that were calculated at over 200 µΩ cm came out at 0.5 to 1.4 of their measured values, and mostly too low."]}}, "density_of_states": {"method": "Our sums over the same levels, in r²SCAN without spin, by our plane-wave PAW DFT code, each broadened by exp(−x²/s²) with s = 0.15 eV, and counting both spins.", "known_error": "It wasn't checked against measurements. A measured Sommerfeld coefficient is larger than the bare one, by the electrons' coupling to vibrations and spins.", "at_the_fermi_level_per_ev_and_atom": 1.0}, "run_times": ["r²SCAN ground state and Kubo–Greenwood sums in our DFT code (100 atoms): 242 s on 16 vCPUs (AMD EPYC)."]}